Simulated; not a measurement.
{"formula": "SrLaSbTe", "space_group": "R3m", "property": "point defect", "of": {"defect": "F on Te's site"}, "method": {"name": "r²SCAN+rVV10 supercell at one k-point, searched from several starting structures in PBEsol, corrected for its size, and set against HSE06's band edges", "program": "VASP 6.6.1, with our DFT code for the band edges and the permittivity, and pydefect 0.10.1 for the correction"}, "notes": ["Charges from +1 to −1 were calculated, in a supercell of 48 atoms whose images lie 12.4 Å apart. There, at one mean-value k-point, away from Γ, VASP relaxed eleven defect structures with PBEsol, and then, with r²SCAN+rVV10, the best at each charge that the defect held. A relaxation stops, often at its first step in the second functional, once it is predicted to gain under 4 meV more in the first or 8 meV in the second, and that gain is counted. One that runs out of steps may have up to 50 meV left. The size correction (after Kumagai and Oba) uses a static permittivity of 14.7 to 19.0 by axis.", "Only the nearest neighbours are listed, so longer bonds may be left out.", "The remaining notes are on the crystal's structure and ground state.", "Without spin–orbit coupling, a narrow gap in r²SCAN+rVV10 of a compound of Sb, Te, Hg or Tl can be too wide as well as too narrow.", "With spin–orbit coupling a gap in r²SCAN+rVV10 is usually too narrow, so it needn't be nearer the real one than the gap without."], "caution": "Some of these results are doubtful; see the notes after them.", "structure": {"cell": {"a": 4.674, "c": 22.954}, "sites": [["Sr", "3a", 0, 0, 0], ["La", "3a", 0, 0, 0.4928], ["Sb", "3a", 0, 0, 0.7514], ["Te", "3a", 0, 0, 0.2448]], "relaxed_in": "r²SCAN+rVV10", "starting_structure": "a calculated one from the Alexandria database"}, "values": {"host_band_gap_eV": 0.91, "stable_charges": [1, 0], "transition_levels": [{"charges": "+1/0", "above_valence_band_eV": 0.9, "below_conduction_band_eV": 0.01, "kind": "shallow donor"}], "formation_energy_with_fermi_level_at_valence_band_top_eV": {"+1": 0.38, "0": 1.28}, "formation_energy_with_fermi_level_in_mid_gap_eV": 0.84, "growth_for_these_energies": {"favours_the_defect": "most", "chemical_potentials_from_elements_at_0_K_eV": {"F": -6.18, "Te": -3.6}, "in_equilibrium_with": ["the phases into which the crystal would decompose, in its place", "solid LaSb from the Materials Project", "solid SrTe from the Materials Project", "solid SrF₂ from the Materials Project", "solid Sr₃LaSb₃ (structure by analogy)", "solid La₆Sb₅Te from Alexandria"]}}, "ground_state": {"method": "r²SCAN+rVV10", "program": "our DFT code", "energy_above_hull_meV_per_atom": 66, "magnetic_order": "none"}, "notes_on_the_results": {"notes": ["Aligned by the mean electrostatic potential, HSE06's valence-band top lies 0.13 eV below r²SCAN+rVV10's, and its conduction-band bottom 0.06 eV above r²SCAN+rVV10's, whose gap is 0.73 eV with the supercell's settings. These values leave out spin–orbit coupling, which narrows the ground state's gap by 0.20 eV. Unless it is said below, a deep level stays put while those edges move, so its depth changes by that edge's shift.", "The level (+1/0) is shallow: no deeper state of its electron was found by a search that began in PBEsol, and a hydrogen-like model with a calculated band mass of 0.32 free-electron masses binds it by roughly 0.014 eV.", "At a charge of +1, it has 1 La at 2.47 Å and 2 Sr at 2.66 Å, where Te had 3 La at 3.34 Å and 3 Sr at 3.38 Å (of which 1 Sr is now 4.47 Å away and 2 La are now 4.36 Å away), and lies 1.3 Å off the site.", "These energies put the crystal 66 meV per atom above its competing phases of other formulas, so it is taken as level with them, which narrows the chemical potentials' range or fixes them.", "Much of the conduction-band bottom lies on La, whose 4f levels r²SCAN+rVV10 misplaces, so the defect's levels are less sure than usual. At a charge of −1 the extra electrons spread widely from each of the search's usual starting structures that settled in PBEsol, whose conduction band lies too low. So four distorted starting structures were relaxed again at a k-point where that band lies 0.23 eV higher. None gave a settled structure with those electrons localised in the gap. A DX centre isn't ruled out.", "F₂ is taken as no richer than at 1000 K and 1 bar, and all else is at 0 K. No growth is in equilibrium with so unstable a crystal. Its own atoms' chemical potentials are on average 0.07 eV higher than those that are used, and one element's may be many times that, which would shift the formation energies, but not the levels."], "on_the_method": {"known_error": "Twenty donors' levels were 0.15 eV from measured ones on average, but the seven deeper than 0.1 eV were 0.4 off and the worst 1.4; formation energies were 0.5 eV off for Schottky and Frenkel pairs, nearly all in halides, and a like calculation of neutral oxygen vacancies was 0.8 eV off."}}, "run_times": {"this_property": ["Our DFT code, r²SCAN single point, 2 runs (4 atoms): 5 s (64 k-points) and 9 s (256 k-points) on 4 vCPUs (AMD EPYC).", "Our DFT code, r²SCAN single point with band energies, 3 runs (4 atoms): from 6 s (108 k-points, bands at 4 k-points) to 13 s (196 k-points, bands at 98 k-points) on 4 vCPUs (AMD EPYC), summing to 27 s.", "Our DFT code, HSE06 single point (4 atoms, 108 k-points): 15 s on 16 vCPUs (AMD EPYC).", "Our DFT code, r²SCAN DFPT Γ-point phonons, permittivity and Born charges with their ground state (4 atoms, 196 k-points, further k-points of its own for the field's response): 38 s on 16 vCPUs (AMD EPYC).", "pydefect, finite-size charge corrections, 9 runs: 2 to 3 s each on 4 vCPUs, summing to 20 s.", "Its runs, timed or not, include those on the perfect crystal, and any on an element, but not those behind its hull of competing phases."]}}